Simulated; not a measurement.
{"molecule": "RhO3", "what": "How rhodium trioxide ionises, takes up an electron and breaks into ions, in the gas", "formula": "O3Rh", "about": "Each species is calculated as one molecule in vacuum, in its lowest form found. Molecules are chosen to fill series, and some have never been made.", "series": ["The ions of MO3, in the gas", "The ions of RhOₙ, in the gas", "Ions by the loss of O from MO3, in the gas", "Ions by the loss of O from RhOₙ, in the gas"], "method": {"program": "PySCF 2.15.1, with density fitting. Our own code converges most of its orbitals, by direct minimisation, moves the atoms, and does some of its sums in a faster order.", "structures": "Relaxed in ωB97X-D3(BJ) and def2-TZVP (def2-SVP on C and H past 12 atoms), with core potentials beyond Kr, and with diffuse s and p functions for an anion. Differences of its forces gave the harmonic vibrations. Hirshfeld's charges and spins rest on spherical, spin-restricted Hartree–Fock atoms in their ground configurations, with fractional fillings.", "search": "A neutral's shapes, conformers and spins were searched with the learned potential OrbMol-v2, and then with DFT. Each ion was relaxed in its likely spins, first in def2-SVP, from the neutral's structure, from forms that the potential proposed and, with up to 8 atoms, from stretched and bent ones. It's the lowest form that any start reached, even if its bonds changed. Other isomers weren't searched for, and may lie lower.", "energies": "Differences of single points on those structures, with all electrons and scalar relativity (X2C), in x2c-TZVPPall with diffuse s, p and d functions (on H, x2c-TZVPall with a diffuse s). Each electronic state is the lowest found in ωB97X-D3(BJ), and the other methods start from it. Open shells are unrestricted, and so is a singlet where that was found to lower it. The main method is ωB97M-V, whose VV10 term is added after convergence, and B2GP-PLYP is a double hybrid. Each species has the spin that is lowest in ωB97M-V, unless all three other functionals put another lower. PBE0, and r²SCAN more so, tend to spread a hole or an extra electron too widely, which makes such ions too stable. An anion counts only if it holds its electron, in ωB97M-V and at its own structure, since the energy of one that doesn't depends on the basis.", "CCSD(T)": "On BHandHLYP's determinant of the same state, in x2c-QZVPPall with diffuse s to f functions (on H, x2c-TZVPPall with diffuse s and p). The empty orbitals are cut to the natural ones with fillings over about 10⁻⁴, and MP2 adds the rest. The valence is correlated, with the outer core of groups 1 to 12 and the filled d shell of groups 13 and 14. It isn't extrapolated to a complete basis.", "shared_terms": "Every method's value includes the same spin–orbit shift, from two-component X2C with Boettger's screening, in a split-valence basis, with 30% exact and 70% non-collinear Slater exchange, whose spin part is scaled where a transition metal's spin would otherwise change. In tests that scaling itself lowered a state by up to 0.14 eV (2% of an ionisation energy), and which states had it isn't recorded. The shift can also miss much of a degenerate level's lowering, which matters most in small radicals of heavy metals. Adiabatic values and thresholds are for 0 K, with the same unscaled zero-point energies. Vertical ones have none. An affinity is positive where the anion lies below the neutral."}, "checks_against_measurements": ["On 24 measured vertical ionisation energies of transition metals' compounds (d⁰ and d¹⁰ halides and oxides, metallocenes and two carbonyls), ωB97M-V is off by a mean of 0.22 eV (2.3%), which passes the limit of 5% that was set beforehand, as do its trends. It had no case like this one, so this counts as unchecked.", "On 23 measured adiabatic ionisation energies of transition metals' compounds (small oxides, carbonyls, Cp compounds and three monofluorides), ωB97M-V is off by a mean of 0.22 eV (2.9%), which passes the limit of 5% that was set beforehand, as do its trends. It had no case like this one, so this counts as unchecked.", "On 36 measured adiabatic electron affinities of transition metals' compounds (mostly oxides and carbonyls, with only two halides), ωB97M-V is off by a mean of 0.20 eV (9.8%), which passes the limit of 12% that was set beforehand, as do its trends. Its mean signed error is -5.6%, and its largest is 0.82 eV. Its differences between related molecules are 32% off, and 71 of the 72 that are clearly not zero have the right sign. The other methods' mean errors are PBE0-D3(BJ) 9.5% on 36, r²SCAN-D4 10.7% on 36, B2GP-PLYP-D3(BJ) 18.5% on 36, CCSD(T) 4.9% on 30.", "On 14 measured vertical detachment energies (two thirds of them of metal halides' closed-shell anions), ωB97M-V is off by a mean of 0.13 eV (2.7%), but that is too few to judge. It gave no value for 1 more. Its mean signed error is -2.0%, and its largest is 0.22 eV. Its differences between related molecules are 17% off, and 5 of the 5 that are clearly not zero have the right sign. The other methods' mean errors are PBE0-D3(BJ) 11.1% on 14, r²SCAN-D4 15.0% on 14, B2GP-PLYP-D3(BJ) 5.4% on 14, CCSD(T) 1.2% on 14.", "On 16 measured thresholds of dissociative ionisation (of halomethanes, three hydrides and three carbonyls), ωB97M-V is off by a mean of 0.25 eV (2.1%), which passes the limit of 3% that was set beforehand, as do its trends. It had no case like this one, so this counts as unchecked.", "Vertical affinities and the other thresholds have no check of their own."], "check_of_the_search": "120 of these molecules, of up to 25 atoms, were drawn at random and calculated again from other starts, with twice the search. Of 63 main-group ones, 59 kept their ionisation energies and adiabatic affinity within 0.05 eV (about 0.5% of an ionisation energy), and in 1 a value changed by over 0.2 eV or only one search found the ion. Of 57 with a transition metal, 54 kept their ionisation energies and adiabatic affinity within 0.05 eV (about 0.5% of an ionisation energy), and in none a value changed by over 0.2 eV or only one search found the ion.", "check_in_a_second_code": "Psi4 1.11 repeated ωB97M-V's single points for 56 small molecules drawn at random, from its own first guess and with no search for the electronic state. Of 99 adiabatic ionisation energies and affinities, 88 agree within 0.02 eV (about 0.2% of an ionisation energy, or 1% of an affinity), and 9 differ by over 0.1 eV. In 8 of those Psi4's total energies are the higher, as they would be if it stopped in a higher state. The median difference is 0.3 meV. ", "doubts": ["Some of these results are doubtful; see the notes after them."], "ionisation": {"vertical_ionisation_energy": {"eV": {"ωB97M-V": 11.38, "PBE0-D3(BJ)": 11.27, "r²SCAN-D4": 11.23, "B2GP-PLYP-D3(BJ)": 11.47, "CCSD(T)": 11.53}, "agreement": "They agree on its sign, and span 0.30 eV (3% of ωB97M-V's).", "of_which_eV": {"spin–orbit": 0.0}}, "adiabatic_ionisation_energy": {"eV": {"ωB97M-V": 11.35, "PBE0-D3(BJ)": 11.25, "r²SCAN-D4": 11.2, "B2GP-PLYP-D3(BJ)": 11.43, "CCSD(T)": 11.51}, "agreement": "They agree on its sign, and span 0.31 eV (3% of ωB97M-V's).", "of_which_eV": {"zero-point": -0.01, "spin–orbit": -0.01}}, "the_ion's_relaxation_from_the_neutral's_structure_in_ωB97M-V_eV": -0.01, "the_orbital_that_is_emptied_in_ωB97M-V": {"percent_on": {"Rh 4d": 55, "O 2p": 32, "Rh 5s": 11}, "rms_radius_Å": 1.3, "without_that_electron_it_is_a": "triplet"}}, "attachment": {"vertical_electron_affinity": {"eV": {"ωB97M-V": 3.7, "PBE0-D3(BJ)": 3.61, "r²SCAN-D4": 3.42, "B2GP-PLYP-D3(BJ)": 4.62, "CCSD(T)": 3.65}, "agreement": "They agree on its sign, and span 1.20 eV (32% of ωB97M-V's).", "of_which_eV": {"spin–orbit": -0.02}}, "adiabatic_electron_affinity": {"eV": {"ωB97M-V": 3.79, "PBE0-D3(BJ)": 3.71, "r²SCAN-D4": 3.57, "B2GP-PLYP-D3(BJ)": 4.83, "CCSD(T)": 3.8}, "agreement": "They agree on its sign, and span 1.26 eV (33% of ωB97M-V's).", "of_which_eV": {"zero-point": -0.02, "spin–orbit": -0.02}}, "anion's_vertical_detachment_energy": {"eV": {"ωB97M-V": 3.9, "PBE0-D3(BJ)": 3.82, "r²SCAN-D4": 3.67, "B2GP-PLYP-D3(BJ)": 4.99, "CCSD(T)": 3.93}, "agreement": "They agree on its sign, and span 1.32 eV (34% of ωB97M-V's).", "of_which_eV": {"spin–orbit": -0.03}}, "the_ion's_relaxation_from_the_neutral's_structure_in_ωB97M-V_eV": -0.11, "the_extra_electron's_orbital_in_the_relaxed_anion_in_ωB97M-V": {"percent_on": {"O 2p": 71, "Rh 4d": 28}, "rms_radius_Å": 1.3, "without_that_electron_it_is_a": "doublet"}}, "breaking": {"a_threshold_is": "The least energy that an electron has to bring, for two parts at rest in their lowest forms. An ion can appear later than that, since no barrier or rate of breaking is calculated, and attachment happens only at the molecule's resonances, which aren't calculated either. A negative threshold means that the step gives out energy. To break a bond into neutrals or an ion pair, an electron usually has to excite the molecule first, which can take several eV more than the energy given. Only the breaks that are listed were calculated, and another, such as one within a ligand or the loss of H2 or HX, may need less.", "breaks": [{"parts": [{"species": "RhO2", "name": "rhodium dioxide", "spins": {"RhO2": "doublet", "RhO2⁺": "singlet", "RhO2⁻": "singlet"}, "in_ωB97M-V_eV": {"adiabatic ionisation energy": 9.96, "adiabatic electron affinity": 2.73}}, {"species": "O", "name": "oxygen atom", "spins": {"O": "triplet", "O⁺": "quartet", "O⁻": "doublet"}, "in_ωB97M-V_eV": {"adiabatic ionisation energy": 13.79, "adiabatic electron affinity": 1.47}}], "thresholds": [{"bond dissociation energy at 0 K": "RhO3 → RhO2 + O", "eV": {"ωB97M-V": 2.85, "PBE0-D3(BJ)": 3.11, "r²SCAN-D4": 3.74, "B2GP-PLYP-D3(BJ)": 1.71, "CCSD(T)": 2.76}, "agreement": "They agree on its sign, and span 2.03 eV (71% of ωB97M-V's).", "of_which_eV": {"zero-point": -0.07, "spin–orbit": 0.02}}, {"dissociative ionisation": "e⁻ + RhO3 → RhO2⁺ + O + 2 e⁻", "eV": {"ωB97M-V": 12.81, "PBE0-D3(BJ)": 13.06, "r²SCAN-D4": 13.6, "B2GP-PLYP-D3(BJ)": 13.07, "CCSD(T)": 13.02}, "agreement": "They agree on its sign, and span 0.79 eV (6% of ωB97M-V's).", "of_which_eV": {"zero-point": -0.07, "spin–orbit": 0.03}, "dissociation_energy_of_RhO3⁺_into_these_in_ωB97M-V_eV": 1.45}, {"dissociative ionisation": "e⁻ + RhO3 → RhO2 + O⁺ + 2 e⁻", "eV": {"ωB97M-V": 16.64, "PBE0-D3(BJ)": 16.94, "r²SCAN-D4": 17.42, "B2GP-PLYP-D3(BJ)": 15.36, "CCSD(T)": 16.26}, "agreement": "They agree on its sign, and span 2.06 eV (12% of ωB97M-V's).", "of_which_eV": {"zero-point": -0.07, "spin–orbit": 0.02}, "dissociation_energy_of_RhO3⁺_into_these_in_ωB97M-V_eV": 5.28}, {"dissociative attachment": "e⁻ + RhO3 → RhO2⁻ + O", "eV": {"ωB97M-V": 0.12, "PBE0-D3(BJ)": 0.54, "r²SCAN-D4": 1.2, "B2GP-PLYP-D3(BJ)": -0.75, "CCSD(T)": 0.06}, "agreement": "They disagree on its sign, and span 1.95 eV (1625% of ωB97M-V's).", "of_which_eV": {"zero-point": -0.06, "spin–orbit": 0.0}, "dissociation_energy_of_RhO3⁻_into_these_in_ωB97M-V_eV": 3.91}, {"dissociative attachment": "e⁻ + RhO3 → RhO2 + O⁻", "eV": {"ωB97M-V": 1.38, "PBE0-D3(BJ)": 1.74, "r²SCAN-D4": 2.25, "B2GP-PLYP-D3(BJ)": 0.33, "CCSD(T)": 1.37}, "agreement": "They agree on its sign, and span 1.92 eV (139% of ωB97M-V's).", "of_which_eV": {"zero-point": -0.07, "spin–orbit": 0.01}, "dissociation_energy_of_RhO3⁻_into_these_in_ωB97M-V_eV": 5.17}, {"ion pair": "e⁻ + RhO3 → RhO2⁺ + O⁻ + e⁻", "eV": {"ωB97M-V": 11.34, "PBE0-D3(BJ)": 11.69, "r²SCAN-D4": 12.11, "B2GP-PLYP-D3(BJ)": 11.69, "CCSD(T)": 11.63}, "agreement": "They agree on its sign, and span 0.77 eV (7% of ωB97M-V's).", "of_which_eV": {"zero-point": -0.07, "spin–orbit": 0.03}}]}], "notes": ["In ωB97M-V the lowest dissociative ionisation here is e⁻ + RhO3 → RhO2⁺ + O + 2 e⁻, at 12.81 eV. It's the lowest in the other methods too.", "In ωB97M-V the lowest dissociative attachment here is e⁻ + RhO3 → RhO2⁻ + O, at 0.12 eV. It's the lowest in the other methods too."]}, "structures": [{"species": "RhO3", "spin": "doublet", "⟨S²⟩_in_ωB97M-V": 1.21, "spins_relaxed": ["doublet", "quartet"], "electronic_energies_of_other_low_spins_over_this_one_eV": {"quartet": {"ωB97M-V": 0.53, "PBE0-D3(BJ)": 0.45, "r²SCAN-D4": 0.46, "B2GP-PLYP-D3(BJ)": 0.67}}, "starts_relaxed": {"by the learned potential": 34, "by DFT": 10}, "in_ωB97X-D3(BJ)": {"parts": [{"part": "Rh", "count": 1, "Hirshfeld_charge_e": 0.71, "Hirshfeld_spin": 0.26}, {"part": "O", "count": 1, "distances_Å": {"Rh–O": 1.675}, "Hirshfeld_charge_e": -0.23, "Hirshfeld_spin": -0.56}, {"part": "O", "count": 2, "distances_Å": {"Rh–O": 1.707}, "Hirshfeld_charge_e": -0.24, "Hirshfeld_spin": 0.65}], "angles_degrees": {"O–Rh–O": [112, 124]}, "zero_point_energy_eV": 0.189, "harmonic_wavenumbers_cm⁻¹": "184 237 292 676 800 862", "atoms_Å": "Rh 0.000 0.000 0.000; O 0.811 -0.976 -1.094; O -0.066 1.701 -0.115; O -0.851 -0.596 1.354"}}, {"species": "RhO3⁺", "spin": "triplet", "⟨S²⟩_in_ωB97M-V": 2.82, "spins_relaxed": ["singlet", "triplet"], "electronic_energies_of_other_low_spins_over_this_one_eV": {"singlet": {"ωB97M-V": 0.13, "PBE0-D3(BJ)": 0.11, "r²SCAN-D4": 0.11, "B2GP-PLYP-D3(BJ)": 0.11, "note": "This is a mixture of spins (⟨S²⟩ is 1.83 in ωB97M-V), so the pure singlet's gap may differ much."}}, "starts_relaxed": {"by the learned potential": 36, "by DFT": 14}, "in_ωB97X-D3(BJ)": {"parts": [{"part": "Rh", "count": 1, "Hirshfeld_charge_e": 1.1, "Hirshfeld_spin": 0.95}, {"part": "O", "count": 1, "distances_Å": {"Rh–O": 1.701}, "Hirshfeld_charge_e": -0.03, "Hirshfeld_spin": -0.82}, {"part": "O", "count": 2, "distances_Å": {"Rh–O": 1.715}, "Hirshfeld_charge_e": -0.03, "Hirshfeld_spin": 0.93}], "angles_degrees": {"O–Rh–O": [113, 123]}, "zero_point_energy_eV": 0.178, "harmonic_wavenumbers_cm⁻¹": "206 232 265 664 727 782", "atoms_Å": "Rh 0.000 0.000 0.000; O 0.793 -0.994 -1.130; O -0.019 1.712 -0.101; O -0.860 -0.611 1.352"}}, {"species": "RhO3⁻", "spin": "triplet", "⟨S²⟩_in_ωB97M-V": 2.02, "spins_relaxed": ["singlet", "triplet", "quintet"], "electronic_energies_of_other_low_spins_over_this_one_eV": {"singlet": {"ωB97M-V": 0.37, "PBE0-D3(BJ)": 0.37, "r²SCAN-D4": 0.33, "B2GP-PLYP-D3(BJ)": 0.61, "note": "This is a mixture of spins (⟨S²⟩ is 1.02 in ωB97M-V), so the pure singlet's gap may differ much. It's probably about twice as large."}}, "starts_relaxed": {"by the learned potential": 54, "by DFT": 16}, "in_ωB97X-D3(BJ)": {"parts": [{"part": "Rh", "count": 1, "Hirshfeld_charge_e": 0.44, "Hirshfeld_spin": 0.87}, {"part": "O", "count": 3, "distances_Å": {"Rh–O": 1.719}, "Hirshfeld_charge_e": -0.48, "Hirshfeld_spin": 0.38}], "angles_degrees": {"O–Rh–O": [120]}, "zero_point_energy_eV": 0.213, "harmonic_wavenumbers_cm⁻¹": "234 290 290 851 852 912", "atoms_Å": "Rh 0.000 0.000 0.000; O 1.472 -0.887 -0.042; O -0.758 0.333 1.505; O -0.710 0.559 -1.462"}}], "notes_on_the_results": {"doubts": ["ωB97M-V is 0.37 eV from CCSD(T) for e⁻ + RhO3 → RhO2 + O⁺ + 2 e⁻, so the main value is unsure.", "The double hybrid lies 1.28 eV outside the other functionals' range for e⁻ + RhO3 → RhO2 + O⁺ + 2 e⁻ (and over 0.6 eV for the vertical electron affinity, the adiabatic electron affinity, the anion's vertical detachment energy and 3 more thresholds). Either side may be wrong, as where one determinant describes a species badly.", "In ωB97M-V, RhO3 is a mixture of spins (⟨S²⟩ is 1.21, against 0.75 for a pure doublet), and no energy is corrected for that.", "The singlet of RhO3⁺ lies too close to its triplet to be sure of its spin.", "In ωB97M-V, RhO3⁺ is a mixture of spins (⟨S²⟩ is 2.82, against 2.00 for a pure triplet), and no energy is corrected for that.", "In ωB97M-V, RhO2⁺ is a mixture of spins (⟨S²⟩ is 0.52, against 0.00 for a pure singlet), and no energy is corrected for that.", "In ωB97M-V, RhO3⁺ at the neutral's structure is a mixture of spins (⟨S²⟩ is 2.78, against 2.00 for a pure triplet), and no energy is corrected for that.", "In ωB97M-V, RhO3 at the anion's structure is a mixture of spins (⟨S²⟩ is 1.33, against 0.75 for a pure doublet), and no energy is corrected for that."]}, "run_times": ["search over shapes, conformers and spins, with the learned potential OrbMol-v2, 2 runs (3 to 4 atoms): 24 to 27 s each on 4 vCPUs (AMD EPYC).", "ωB97X-D3(BJ) relaxations of a neutral species, with its vibrations, and its single points in four functionals and with spin–orbit coupling, and its ions at that structure, its Hartree–Fock orbitals and its dipole in small fields, in PySCF, 3 runs (1 to 4 atoms): 36 to 739 s each on 4 vCPUs (AMD EPYC).", "CCSD(T) in a quadruple-zeta basis, in PySCF, 6 runs (4 atoms): 334 to 638 s each on 16 vCPUs (AMD EPYC, Intel Xeon).", "search over the ions' shapes, conformers and spins, with the learned potential OrbMol-v2, 2 runs (3 to 4 atoms): 35 to 38 s each on 4 vCPUs (Intel Xeon).", "ωB97X-D3(BJ) relaxations of a cation, with its vibrations, and its single points in four functionals and with spin–orbit coupling, in PySCF, 3 runs (1 to 4 atoms): 7 to 792 s each on 4 vCPUs (AMD EPYC).", "ωB97X-D3(BJ) relaxations of an anion, with its vibrations, and its single points in four functionals and with spin–orbit coupling, in PySCF, 3 runs (1 to 4 atoms): 10 to 963 s each on 4 vCPUs (AMD EPYC).", "CCSD(T) in a quadruple-zeta basis, in PySCF, 6 runs (3 atoms): 65 to 215 s each on 8 vCPUs (AMD EPYC).", "CCSD(T) in a quadruple-zeta basis, in PySCF, 3 runs (1 atoms): 5 to 10 s each on 4 vCPUs (AMD EPYC)."]}